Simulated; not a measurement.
{"formula": "K2Sc2NpS6", "space_group": "C2/m", "property": "refractive index and optical absorption", "method": {"name": "r²SCAN+rVV10 by independent particles, moved to HSE06's gap, without excitons, local fields, phonons or spin–orbit coupling", "program": "dft", "known_error": "We have no test on magnets, and in our tests on 54 other crystals with direct gaps over 1.2 eV, it missed the refractive index measured below the gap by 3% on average."}, "notes": ["Spin–orbit coupling, which is left out, splits a partly filled f shell, and may change the gap and this spectrum markedly.", "The onsets share the error of HSE06's gap. We have no test on such magnets, and in our tests on four magnetic dioxides of actinides HSE06 missed the measured gap by 0.3 eV on average.", "The remaining notes are on the crystal's structure and ground state.", "A partly filled 5f shell has several states in r²SCAN, and a calculation can end in one that is up to 0.1 eV per atom above the lowest, with another gap and another ranking of the magnetic orders.", "The ground state's moments on neptunium are the spins alone, without the orbital moments that spin–orbit coupling brings. The real moments on neptunium, and their order, may be quite different, or they may vanish.", "r²SCAN puts the filled 5f levels of neptunium too high and the empty ones too low, so the real gap may be much wider than r²SCAN's.", "With spin–orbit coupling a gap in r²SCAN+rVV10 is usually too narrow, so it needn't be nearer the real one than the gap without.", "r²SCAN+rVV10 can choose the wrong magnetic order, or give one to a crystal that really has none."], "caution": "Some of these results are doubtful; see the notes after them.", "values": {"refractive_index_at_long_wavelengths": 2.18, "electronic_permittivity": 4.74, "refractive_index_at_589_nm": 2.28, "refractive_index_at_589_nm_by_polarisation": {"perpendicular to the ab plane": 2.11, "at 6° from a": 2.35, "at 6° from b": 2.36}, "birefringence_at_long_wavelengths": 0.196, "birefringence_at_589_nm": 0.244, "abbe_number": 15, "onset_of_direct_absorption_at_1_per_μm_eV": 3.16, "onset_above_band_gap_eV": 0.25, "onset_of_direct_absorption_at_10_per_μm_eV": 3.77, "direct_absorption_at_589_nm_per_μm": 0, "efficiency_of_an_ideal_solar_cell_0.5_μm_thick_by_direct_absorption_percent": 2.6}, "structure": {"cell": {"a": 6.621, "b": 11.535, "c": 7.713, "beta": 106.64}, "sites": [["K", "4g", 0, 0.1661, 0], ["Sc", "4h", 0, 0.3333, 0.5], ["Np", "2c", 0, 0, 0.5], ["S", "4i", 0.2787, 0, 0.3065], ["S", "8j", 0.2346, 0.1716, 0.6928]], "relaxed_in": "r²SCAN+rVV10", "starting_structure": "a calculated one from the Alexandria database"}, "ground_state": {"method": "r²SCAN+rVV10", "program": "dft", "energy_above_hull_meV_per_atom": 3, "magnetic_order": "antiferromagnetic"}, "notes_on_the_results": {"notes": ["Every transition is moved up by 1.54 eV, which makes the least direct gap 2.99 eV, as in HSE06. The band gap in HSE06 is 2.92 eV, and without phonons nothing is absorbed between the two.", "The transition across r²SCAN+rVV10's least direct gap is forbidden or nearly so: its Kane energy 2|p|²/m is under 0.01 eV. The first transition at that point whose mean Kane energy is 1 eV or more lies 1.73 eV higher.", "Some polarisation reaches 1 per μm at 3.03 eV, and at 3.71 eV all of them do, a spread of 0.68 eV. The first polarisation lies at 28° from a and the last nearly perpendicular to the ab plane, 88° apart. In between, the strongest absorption falls back to 0.75 per μm, at 3.40 eV.", "Up to 10 eV, the mean ε₂, smoothed by 0.1 eV, has peaks of 7.4 at 5.1 eV and 6.1 at 7.3 eV.", "Sunlight (AM1.5G) offers 2.4 mA/cm² above the band gap of 2.92 eV, of which a film 500 nm thick on a mirror, with no reflection at its front, absorbs 1.1 by direct transitions. With only the radiative loss of a perfect absorber with that gap, a film's efficiency would be 2.6%. That is as uncertain as the absorption near the edge.", "The shift exceeds the gap that it corrects, so the strength of the absorption near the edge is uncertain. Where that absorption is strong, the index is uncertain too, even at long wavelengths. In a magnet one shift for all transitions is crude, and those within an ion's own shell, which colour many such crystals, are missing. With Np, spin–orbit coupling could lower the edge by anything from almost nothing to about 1.2 eV, and no value from this spectrum is corrected for that. If p, d or f levels of Np form a band edge, spin–orbit coupling mixes them, which can brighten a weak or forbidden transition, though not one that parity forbids, and can shrink the spread between polarisations. r²SCAN+rVV10 misplaces the f levels of Np, so the transitions from or to them are unreliable."]}, "run_times": {"this_property": ["HSE06 single point with band energies, 2 runs (22 atoms, 18 k-points, bands at 6 k-points, spin-polarised): 10 to 12 min each on 32 vCPUs (Intel Xeon).", "PBEsol+U single point, with its SCF unconverged (22 atoms, 8 k-points, spin-polarised): 74 s on 4 vCPUs (AMD EPYC).", "PBEsol+U single point, 2 runs (22 atoms, 8 k-points, spin-polarised): 32 s to 3.4 min each on 4 vCPUs.", "PBEsol+U search for the lowest filling of the orbitals (22 atoms, 8 k-points, spin-polarised, light settings): 94 s on 4 vCPUs (AMD EPYC).", "r²SCAN+rVV10 single point with independent-particle optics, 2 runs (22 atoms, 90 k-points, spin-polarised): 3.2 min (1 k-point for the optics, 77 empty bands) and 1.7 h (146 empty bands, k·p interpolation between the k-points) on 16 vCPUs.", "Together these used 40 vCPU-hours."]}}